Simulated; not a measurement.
{"formula": "Cs2MnHfSe4", "space_group": "Fddd", "property": "magnetic ground state among collinear orders", "method": {"name": "r²SCAN+rVV10", "program": "dft", "known_error": "On insulators without a U in our tests, it told rightly whether a magnet has a net moment or is an antiferromagnet in 124 of 135, missed measured ordered moments by 0.4 μB on average, and gave an order to 9 of 22 that really have none. Its competing phases and elements may have used any of our builds. Put on one zero, their energies agreed within 0.13 meV per atom in nine of ten, but about one magnetic run in fifty ended in another state."}, "notes": ["The moments are spins alone, and a site's is that within a sphere whose radius is about 0.4 of its atom's shortest bond.", "The values with spin–orbit coupling rest on a further run, with no atom moved and the spins started along c. All the others leave it out.", "Without a U, the gap in r²SCAN+rVV10 of a compound with moments on an open d shell can be several times too narrow."], "caution": "Some of these results are doubtful; see the notes after them.", "structure": {"origin_choice": 2, "cell": {"a": 6.253, "b": 14.281, "c": 25.523}, "sites": [["Cs", "16g", 0.125, 0.125, 0.447], ["Mn", "8a", 0.125, 0.125, 0.125], ["Hf", "8b", 0.125, 0.125, 0.625], ["Se", "32h", 0.1204, 0.2761, 0.9293]], "relaxed_in": "r²SCAN+rVV10", "starting_structure": "a calculated one from the Alexandria database"}, "values": {"magnetic_order": "antiferromagnetic", "kind_of_order_is_decided_in_this_method": true, "net_moment_μB_per_formula_unit": 0.0, "site_moments_μB": {"Mn": [4.22, -4.22], "Hf": [0.06, -0.06]}, "with_spin_orbit": {"sizes_of_spin_moments_μB": {"Mn": 4.22}}, "without_it_on_the_same_k_points": {"sizes_of_spin_moments_μB": {"Mn": 4.22}}, "list_of_orders": [{"order": "the ground state's order (spins opposed in none of the Mn–Mn pairs at 6.25 Å and half at 7.48 Å)", "energy_meV_per_magnetic_atom": -0.6}, {"order": "parallel spins", "energy_meV_per_magnetic_atom": 0}, {"order": "spins opposed in none of the Mn–Mn pairs at 6.25 Å and all at 7.48 Å", "energy_meV_per_magnetic_atom": 0.0}, {"order": "spins opposed in all of the Mn–Mn pairs at 6.25 Å and 1/4 at 7.48 Å", "energy_meV_per_magnetic_atom": 0.7}]}, "ground_state": {"method": "r²SCAN+rVV10", "program": "dft", "energy_above_hull_meV_per_atom": 54}, "notes_on_the_results": {"notes": ["By their coarse meshes of k-points, the list's energies can be several meV off.", "Spins are parallel out to 6.25 Å, and opposed in half of the Mn–Mn pairs at 7.48 Å and in all at 7.80 Å. The spins form alternating (101) layers, 3.0 Å apart. With its spins parallel, the net moment is 5.00 μB per formula unit, which counts the spin outside the spheres too.", "This is the lowest state found from five collinear starts. The list's distances and energies, per Mn, are from rougher runs with fewer k-points, on the structure relaxed from parallel spins. With the full k-points, and relaxed only where that promised a gain, this state lies 0.6 meV per Mn below parallel spins. Relaxing this order promised next to no gain, so its structure is the one to which the parallel start relaxed. The list leaves out further states, from +0.9 up."]}}